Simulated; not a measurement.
{"formula": "CaMn2HfO6", "space_group": "R3", "property": "a calculation that gave no result", "of": {"calculation": "a switching path"}, "method": {"name": "a switching path, for the crystal as relaxed in r²SCAN+U (U = 1.7 eV on Mn)", "program": "The DFT code for the ground state"}, "notes": ["The remaining notes are on the crystal's structure and ground state.", "In our tests on oxides, the gap in r²SCAN with a U missed measured ones by 0.5 eV on average, and was about as often too wide as too narrow.", "r²SCAN+U can choose the wrong magnetic order, or give one to a crystal that really has none."], "structure": {"cell": {"a": 5.295, "c": 14.338}, "sites": [["Ca", "3a", 0, 0, 0], ["Mn", "3a", 0, 0, 0.2149], ["Mn", "3a", 0, 0, 0.7269], ["Hf", "3a", 0, 0, 0.5172], ["O", "9b", 0.0412, 0.3639, 0.7969], ["O", "9b", 0.0815, 0.7421, 0.2845]], "relaxed_in": "r²SCAN+U (U = 1.7 eV on Mn)", "starting_structure": "a calculated one from the Alexandria database"}, "ground_state": {"method": "r²SCAN+U", "program": "dft", "energy_above_hull_meV_per_atom": 72, "magnetic_order": "ferromagnetic"}, "notes_on_the_results": {"notes": ["The polarisation would be the change from a reference, a non-polar structure halfway to the reversed crystal, and each one that DFT was given couldn't be relaxed, or changed too far as it relaxed. The search found only far references, which take a large shear, or a shift of over 1.2 Å for some atom or 0.56 Å as a root mean square. A real crystal may well not switch by so long a route. Of three far references that were found, DFT was given only the nearest two."]}, "run_times": {"this_calculation": ["The learned potential PET-OMat, screening of polarisation-switching paths (10 atoms, 3 paths): 25 s on 4 vCPUs (AMD EPYC).", "r²SCAN+U relaxation, 4 runs (10 atoms, spin-polarised): from 17 s (200 k-points, 2 steps) to 95 s (180 k-points, 21 steps) on 16 vCPUs (Intel Xeon), summing to 3.5 min.", "r²SCAN+U single point, 2 runs (10 atoms, spin-polarised): 30 s (360 k-points) and 33 s (330 k-points) on 16 vCPUs (Intel Xeon).", "Together these used 75 vCPU-minutes."]}}